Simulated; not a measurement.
{"formula": "RbFeF3", "space_group": "Cmmm", "property": "altermagnetism and spin splitting", "method": {"name": "r²SCAN+U (U = 2.5 eV on Fe)", "program": "dft", "known_error": "Its classing of a given order agreed with a second analysis for all 137 antiferromagnets in our tests, so it is as sure as the calculated order and structure."}, "notes": ["The remaining notes are on the crystal's structure and ground state.", "In our tests on five chlorides and bromides, the gap in r²SCAN with a U was up to 1.5 eV too narrow. We have tested no fluoride, whose gap may be several eV too narrow.", "r²SCAN+U can choose the wrong magnetic order, or give one to a crystal that really has none.", "With a U, an order of the d orbitals can distort a crystal far more than it really does."], "caution": "The crystal's structure or ground state is in some doubt; see the notes after the results.", "values": {"is_altermagnet": false, "largest_spin_moment_within_a_sphere_μB": 3.49}, "measured": ["Measured on RbFeF3 (Pm-3m): ordered moment 4.6 μB (for Fe)."], "structure": {"cell": {"a": 5.769, "b": 5.952, "c": 4.228}, "sites": [["Rb", "2a", 0, 0, 0], ["Fe", "2c", 0.5, 0, 0.5], ["F", "2b", 0.5, 0, 0], ["F", "4f", 0.25, 0.25, 0.5]], "relaxed_in": "r²SCAN+U (U = 2.5 eV on Fe)", "starting_structure": "a calculated one from the Materials Project"}, "ground_state": {"method": "r²SCAN+U", "program": "dft", "energy_above_hull_meV_per_atom": 6, "magnetic_order": "antiferromagnetic"}, "notes_on_the_results": {"notes": ["In the calculated order, spins are opposed in all of the Fe–Fe pairs at 4.14 Å and in all at 4.23 Å. The real crystal's pattern can be another.", "It isn't an altermagnet, since a translation takes one spin's atoms to the other's, which makes the two spins' bands the same at every k-point. None of the orders that were searched is one.", "The remaining notes are on the crystal's structure and ground state.", "The crystal's relaxation began in space group Pm-3m with 5 atoms in the primitive cell, and didn't keep that symmetry.", "The crystal lies 6 meV per atom above another structure of this formula, one built by analogy in space group I4/mcm."]}}